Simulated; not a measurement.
{"formula": "Ca2(BO3)Cl", "space_group": "P2_1/c", "property": "Seebeck coefficient against doping and temperature", "of": {"carriers": "electrons"}, "method": {"name": "Boltzmann equation at a constant relaxation time, on r²SCAN's bands with spin–orbit coupling", "program": "The DFT code and BoltzTraP2 26.3.1", "known_error": "In our only tests with gaps over 1 eV in r²SCAN, on three oxides and TiCoSb, whose gaps reach 2.2 eV, it fell short of all 14 measured coefficients, typically by a third. Our checks add no k-points between the lines that a note describes, so a value can occasionally be off by several times what they show, above all where many bands cross near an edge, as in a supercell."}, "notes": ["Each mass is that of one parabolic band with as many electrons and the same conductivity or Seebeck coefficient.", "The values without an axis are for grains of all orientations side by side. In so low a symmetry the axes are the conductivity's principal ones, which are found anew at each doping and temperature.", "While one sign of carrier conducts, the coefficient depends on how the relaxation time changes with energy, and not on its length. The second set of values has scattering in proportion to the density of states, which in doped crystals missed measurements by more, nearly always falling short, and sometimes had the wrong sign.", "Doping only moves the Fermi level in the static crystal's bands, which is crude at 10²¹ per cm³. Phonon drag and polarons are left out, and whether the crystal can be so doped or so heated isn't calculated.", "The remaining notes are on the crystal's structure and ground state.", "The gap in r²SCAN is typically 20 to 30% too narrow, by our tests."], "caution": "Some of these results are doubtful; see the notes after them.", "structure": {"cell": {"a": 3.937, "b": 8.69, "c": 12.383, "beta": 100.43}, "sites": [["Ca", "4e", 0.1703, 0.1205, 0.1169], ["Ca", "4e", 0.2049, 0.6179, 0.1389], ["B", "4e", 0.2095, 0.1337, 0.8442], ["O", "4e", 0.0166, 0.1403, 0.9273], ["O", "4e", 0.2761, 0.2299, 0.2954], ["O", "4e", 0.3013, 0.5098, 0.3117], ["Cl", "4e", 0.3033, 0.6267, 0.9119]], "relaxed_in": "r²SCAN", "starting_structure": "a measured one from the Crystallography Open Database"}, "values": {"net_doping_per_cm3": [1e+18, 1e+19, 1e+20, 1e+21], "seebeck_coefficient_microvolt_per_K": {"300 K": [-404, -214, -70, -38], "600 K": [-496, -301, -127, -61], "900 K": [-558, -362, -181, -85]}, "seebeck_coefficient_with_scattering_by_density_of_states_microvolt_per_K": {"300 K": [-358, -171, -42, 73], "600 K": [-444, -250, -80, 66], "900 K": [-496, -299, -114, 42]}, "seebeck_coefficient_by_axis_microvolt_per_K": {"best conducting": {"300 K": [-405, -215, -71, -63], "600 K": [-501, -306, -137, -94], "900 K": [-577, -381, -206, -120]}, "second": {"300 K": [-404, -214, -68, 14], "600 K": [-493, -297, -120, null], "900 K": [-546, -349, -163, null]}, "third": {"300 K": [-404, -213, -70, null], "600 K": [-494, -298, -122, null], "900 K": [-545, -348, -161, -20]}}, "conductivity_over_relaxation_time_1e18_per_ohm_m_s": {"300 K": [0.055, 0.54, 5.1, 23], "600 K": [0.051, 0.51, 4.8, 22], "900 K": [0.045, 0.44, 4.1, 21]}, "conductivity_over_relaxation_time_by_axis_1e18_per_ohm_m_s": {"best conducting": {"300 K": [0.063, 0.63, 5.9, 44], "600 K": [0.061, 0.6, 5.7, 41], "900 K": [0.055, 0.55, 5.2, 37]}, "second": {"300 K": [0.051, 0.5, 4.7, 13], "600 K": [0.047, 0.47, 4.3, 13], "900 K": [0.04, 0.39, 3.5, 13]}, "third": {"300 K": [0.05, 0.49, 4.6, null], "600 K": [0.047, 0.46, 4.3, 13], "900 K": [0.04, 0.39, 3.5, 12]}}, "fermi_level_above_the_conduction_band_bottom_eV": {"300 K": [-0.06, 0.01, 0.14, 0.44], "600 K": [-0.17, -0.04, 0.13, 0.42], "900 K": [-0.31, -0.13, 0.08, 0.38]}, "conductivity_mass_in_electron_masses": {"300 K": [0.52, 0.52, 0.56, 1.2], "600 K": [0.55, 0.55, 0.59, 1.3], "900 K": [0.63, 0.63, 0.7, 1.4]}, "seebeck_mass_in_electron_masses": {"300 K": [0.5, 0.5, 0.52, 1.3], "600 K": [0.51, 0.51, 0.52, 1.0], "900 K": [0.55, 0.55, 0.58, 0.99]}, "highest_power_factor_over_relaxation_time_1e10_W_per_m_K2_s": {"300 K": 3.4, "600 K": 8.4, "900 K": 15}, "doping_at_that_power_factor_per_cm3": {"300 K": 1e+21, "600 K": 1e+21, "900 K": 1e+21}, "seebeck_coefficient_at_that_power_factor_microvolt_per_K": {"300 K": -38, "600 K": -61, "900 K": -85}, "with_a_coefficient_of_at_least_100_microvolt_per_K": {"highest_power_factor_over_relaxation_time_1e10_W_per_m_K2_s": {"300 K": 2.9, "600 K": 7.8, "900 K": null}, "doping_at_that_power_factor_per_cm3": {"300 K": 3e+19, "600 K": 8e+19, "900 K": null}, "seebeck_coefficient_at_that_power_factor_microvolt_per_K": {"300 K": -129, "600 K": -142, "900 K": null}}, "gap_of_these_bands_eV": 5.33}, "ground_state": {"method": "r²SCAN", "program": "dft", "energy_above_hull_meV_per_atom": 0, "magnetic_order": "none"}, "notes_on_the_results": {"notes": ["The bands have a gap of 5.33 eV, against a gap of 5.33 eV without spin–orbit coupling.", "The sums count the calculated bands' states within 1.2 eV of the band edges, with BoltzTraP2's limit on the Fermi function's argument (fd._FD_XMAX) set to 60. For the second set, our script finds the mean squared velocity at each energy in bins of 0.005 meV, on up to eight randomly shifted k-meshes.", "BoltzTraP2 interpolated the bands from 430 k-points that symmetry leaves distinct, and misses further points near the edges by about 1 meV. The crystal's lattice planes lie up to 12.2 Å apart, so each k-point near a band edge was put on a line of 12 across the zone, at right angles to those planes. As a check, the sums were repeated with lines of half as many, and with a Fourier series that is smoother from one line to the next, each time with other random shifts. That changes the given tables of Seebeck coefficients and conductivities by 5% or less, with a coefficient's size taken as at least 86 μV/K and at most 500. Any that it changes by over 5%, or doesn't give, is null, as is an axis's coefficient wherever its conductivity is. So is any mass or power factor that rests on one, or itself changes by over 10%, or whose best doping isn't settled.", "The highest power factor is sought among the dopings of 10¹⁷ to 10²¹ per cm³ that give the coefficient the carriers' own sign, and leave the Fermi level within 0.5 eV of the gap. At 300, 600 and 900 K it is still rising at one of those limits. At 300, 600 and 900 K its coefficient is under 100 μV/K in size, so the carriers' own conduction of heat would leave a poor thermoelectric."]}, "run_times": {"this_property": ["r²SCAN+SOC single point with band energies, 3 runs (28 atoms, 24 k-points): from 36 s (bands at 12 k-points) to 4.7 min (bands at 134 k-points) on 16 vCPUs (Intel Xeon), summing to 6.8 min.", "r²SCAN+SOC single point with band energies, 2 runs (28 atoms, 24 k-points, bands at 145 k-points): 2.8 to 4.6 min each on 16 vCPUs (Intel Xeon).", "BoltzTraP2, band interpolation and Boltzmann transport, 3 runs (28 atoms, 21 bands): from 16 s to 31 s (both of those: 430 irreducible k-points) on 4 vCPUs (AMD EPYC), summing to 66 s.", "Together these used 3.8 vCPU-hours."]}}